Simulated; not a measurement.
{"formula": "MgCdTeSe", "space_group": "R3m", "property": "second-order optical susceptibility", "method": {"name": "r²SCAN perturbation theory to third order, for the electrons at low frequency with the ions held, on the structure from r²SCAN+rVV10", "program": "The DFT code, with our own scripts for the figures over directions", "known_error": "In our tests on CdTe, ZnGeP₂, GaAs and ZnO, whose gaps in r²SCAN are under 1.5 eV, the largest entries were 1.2, 1.2, 1.35 and 3.2 times those measured with infrared light (ZnO's by Zu et al., arXiv:2304.14532), and a smaller entry was far rougher."}, "notes": ["The response has local fields but no excitons, and keeps r²SCAN's own gap, which is about 1.6 eV on its k-mesh, though a mesh can miss the band edges.", "d is half of χ⁽²⁾, in Voigt's notation with x along a and z along c. Symmetry, and Kleinman's at low frequency, gives the entries that aren't listed, and all change sign in the inverted crystal.", "A powder's d is Kurtz and Perry's root mean square over orientations, which ignores phase matching. The largest d is a size, without its sign.", "The values leave out spin–orbit coupling.", "The remaining notes are on the crystal's structure and ground state.", "The gap in r²SCAN+rVV10 is typically 20 to 30% too narrow, by our tests.", "With spin–orbit coupling a gap in r²SCAN+rVV10 is usually too narrow, so it needn't be nearer the real one than the gap without."], "structure": {"cell": {"a": 4.409, "c": 21.656}, "sites": [["Mg", "3a", 0, 0, 0], ["Cd", "3a", 0, 0, 0.4864], ["Te", "3a", 0, 0, 0.8709], ["Se", "3a", 0, 0, 0.364]], "relaxed_in": "r²SCAN+rVV10", "starting_structure": "a calculated one from the Alexandria database"}, "values": {"powder_d_pm_per_V": 15.4, "largest_d_with_pump_and_harmonic_polarised_alike_pm_per_V": 26.9, "light_polarised_for_that_d": "along c", "d_pm_per_V": {"d33": -26.9, "d22": 15.6, "d31": 4.44}, "refractive_indices_for_light_polarised": {"across c": 2.408, "along c": 2.374}, "miller_ratio_pm_per_V": 0.144}, "ground_state": {"method": "r²SCAN+rVV10", "program": "dft", "energy_above_hull_meV_per_atom": 72, "magnetic_order": "none"}, "notes_on_the_results": {"notes": ["Miller's ratio is the powder's d over the cube of the mean linear susceptibility. The run bounds its own numerical error at 0.01 pm/V in an entry of d."]}, "run_times": {"this_property": ["r²SCAN DFPT Raman tensors and χ⁽²⁾ with their ground state (4 atoms, 5×5×5 k-mesh, 10×10×10 k-mesh for the density and further k-points of its own for the field's response): 2.8 min on 16 vCPUs (AMD EPYC)."]}}